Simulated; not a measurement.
{"formula": "SrCaSn2O6", "space_group": "Pmc2_1", "property": "lattice thermal conductivity", "of": {"temperature_K": 600}, "method": {"name": "the phonons' Boltzmann equation with three-phonon, four-phonon and isotope scattering, and wave-like tunnelling between branches, on forces from r²SCAN", "program": "The DFT code, phono3py 4.13 and FourPhonon 1.3, with our own scripts for the force constants", "known_error": "In our test of r²SCAN near 300 K on 7 crystals with such strongly damped phonons, it was typically a factor of 1.4 from the measured value, and mostly too low."}, "notes": ["Sr and Ca are ordered here on sites with like surroundings, over which a real sample may mix them at random. The conductivity is the ordered model's. Scattering by disorder is left out, so the disordered alloy's may be several times lower, above all where it mixes unlike masses.", "The conductivity is a mean over directions, for the perfect lattice as it is at 0 K, whether or not that survives to this temperature.", "The force constants were fitted to the forces in 70 randomly displaced supercells, with Born charges found by perturbation theory with r²SCAN.", "The strongest bonds set the cubic forces' share, which says little of a loosely held atom.", "The carriers' medians are weighted by the heat that each mode carries, and that of the free path needn't be the product of the other two. These medians follow whichever modes still carry the heat, so more scattering can raise them.", "Branches are counted from the lowest at each wavevector.", "The phonons' mesh has 315 wavevectors, and a listed mode's share of the heat is that of all its equivalent wavevectors together. The modes nearest Γ also stand for the longer waves that the mesh misses, so their shares, and those of the lowest frequencies, depend on the mesh.", "Tunnelling between branches is in the conductivity, and is left out of the shares of the heat and of the medians.", "An element's sites are numbered in the order in which the structure lists them.", "Wavevectors q are in the reciprocal axes of the conventional cell.", "The values leave out spin–orbit coupling.", "The remaining notes are on the crystal's structure and ground state.", "The gap in r²SCAN is typically 20 to 30% too narrow, by our tests."], "caution": "Some of these results are doubtful; see the notes after them.", "structure": {"cell": {"a": 8.005, "b": 5.616, "c": 5.712}, "sites": [["Sr", "2a", 0, 0.239, 0], ["Ca", "2b", 0.5, 0.2577, 0.0863], ["Sn", "4c", 0.2545, 0.2491, 0.5389], ["O", "2a", 0, 0.324, 0.5545], ["O", "2b", 0.5, 0.1536, 0.5022], ["O", "4c", 0.2125, 0.0443, 0.2457], ["O", "4c", 0.3022, 0.4547, 0.8321]], "relaxed_in": "r²SCAN", "starting_structure": "a calculated one from the Open Quantum Materials Database"}, "values": {"conductivity_W_per_m_K": 2.7, "conductivity_by_axis_W_per_m_K": {"a": 2.7, "b": 2.7, "c": 2.7}, "isotopically_pure_conductivity_W_per_m_K": 2.7, "conductivity_in_100_nm_grains_W_per_m_K": 2.3, "conductivity_by_axis_within_one_100_nm_grain_W_per_m_K": {"a": 2.3, "b": 2.3, "c": 2.4}, "frequency_below_which_heat_is_carried_in_100_nm_grains_cm-1": {"50%": 77, "90%": 386}, "percent_of_heat_by_the_lowest_three_branches_in_100_nm_grains": 67, "lattice_thermal_diffusivity_mm2_per_s": 0.89, "isochoric_heat_capacity_MJ_per_m3_K": 3.03, "heat_carriers": {"median_free_path_nm": 16, "median_speed_km_per_s": 3.4, "median_lifetime_ps": 4.4, "percent_of_heat_capacity_that_carries_half_the_heat": 0.47}, "frequency_below_which_heat_is_carried_cm-1": {"50%": 70, "90%": 316}, "percent_of_heat_by_frequency_cm-1": {"0 to 100": 73, "100 to 200": 11, "200 to 300": 5, "300 to 400": 3, "400 to 500": 2, "500 to 600": 5, "over 600": 1}, "percent_of_heat_by_branch": {"1": 22, "2": 22, "3": 29, "4": 2, "5": 1, "6": 0, "7 to 60": 24}, "modes_that_carry_the_most_heat": [{"branch": 3, "at": "q = (0, 1/9, 0)", "equivalent_wavevectors": 2, "frequency_cm-1": 43, "speed_km_per_s": 6.4, "lifetime_ps": 15, "percent_of_heat": 4.7}, {"branch": 3, "at": "q = (1/5, 0, 1/7)", "equivalent_wavevectors": 4, "frequency_cm-1": 80, "speed_km_per_s": 6.3, "lifetime_ps": 5.4, "percent_of_heat": 3.7}, {"branch": 3, "at": "q = (1/5, 0, 0)", "equivalent_wavevectors": 2, "frequency_cm-1": 57, "speed_km_per_s": 6.6, "lifetime_ps": 7.9, "percent_of_heat": 3.6}, {"branch": 3, "at": "q = (0, 0, 1/7)", "equivalent_wavevectors": 2, "frequency_cm-1": 55, "speed_km_per_s": 6.3, "lifetime_ps": 8.3, "percent_of_heat": 3.5}, {"branch": 3, "at": "q = (1/5, 1/9, 1/7)", "equivalent_wavevectors": 8, "frequency_cm-1": 89, "speed_km_per_s": 5.7, "lifetime_ps": 3.4, "percent_of_heat": 3.3}, {"branch": 3, "at": "q = (0, 1/9, 1/7)", "equivalent_wavevectors": 4, "frequency_cm-1": 71, "speed_km_per_s": 6.2, "lifetime_ps": 5.0, "percent_of_heat": 3.2}, {"branch": 3, "at": "q = (1/5, 1/9, 0)", "equivalent_wavevectors": 4, "frequency_cm-1": 70, "speed_km_per_s": 6.2, "lifetime_ps": 4.7, "percent_of_heat": 3.0}, {"branch": 1, "at": "q = (1/5, 1/9, 0)", "equivalent_wavevectors": 4, "frequency_cm-1": 39, "speed_km_per_s": 3.4, "lifetime_ps": 12, "percent_of_heat": 2.3}], "heat_capacity_weighted_anharmonic_linewidth_percent_of_frequency": 5.6, "cubic_forces_at_classical_thermal_displacements_percent_of_harmonic": 21, "four_phonon_percent_of_heat_carrying_phonons_scattering": 15, "tunnelling_percent_of_conductivity": 27}, "ground_state": {"method": "r²SCAN", "program": "dft", "energy_above_hull_meV_per_atom": 11, "magnetic_order": "none"}, "notes_on_the_results": {"notes": ["The conductivity would be 15% higher without four-phonon scattering, and unchanged in the relaxation-time approximation.", "Our own correction for the longest sound waves, which phono3py's mesh samples poorly, gives 13% of the conductivity.", "The grains' walls are taken to scatter every phonon. The conductivity in grains includes 0.73 W/(m K) of tunnelling, which was calculated again with the walls' scattering added to the modes' widths. The values by axis within one grain include tunnelling.", "Tunnelling isn't calculated again for the mean values without four-phonon scattering and with one isotope of each element, but is held at 0.73 W/(m K).", "By the fitted force constants, the lowest optical mode at Γ is 104 cm⁻¹, with 45% of its kinetic energy on Sn, 26% on Sr and 21% on O (12% on O3); and the lowest mode of the waves that double the cell, at q = (1/2, 0, 0), is 68 cm⁻¹, moving the atoms mostly along b, with 47% of its kinetic energy on Sn, 32% on Sr and 19% on O. A mode can be low because its atoms are heavy, so these shares needn't show which atom is held most loosely.", "At 600 K its phonons are strongly damped. Heat then also shifts their frequencies, which is left out, and can change the value by a third or more.", "A separate calculation of its harmonic spectrum, by frozen waves, found no imaginary mode at its own wavevectors."]}, "run_times": {"this_property": ["Drawing of randomly displaced supercells: 2 s on 4 vCPUs (AMD EPYC).", "r²SCAN single point, 74 runs: from 5 s (60 atoms, 6 k-points) to 41 s (100 atoms, 2×2×2 k-mesh) on 16 vCPUs, summing to 20 min.", "r²SCAN DFPT permittivity and Born charges with their ground state (20 atoms, 36 k-points, further k-points of its own for the field's response): 25 s on 16 vCPUs (Intel Xeon).", "phono3py and FourPhonon, phonon Boltzmann transport with three-phonon scattering and randomly sampled four-phonon processes, after a fit of force constants to given forces (20 atoms, 315 three-phonon q-points): 6.8 min on 16 vCPUs (Intel Xeon).", "Together these used 7.3 vCPU-hours."]}}